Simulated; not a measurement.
{"formula": "TaN", "space_group": "Fm-3m", "property": "relaxed structure and ground state", "method": {"name": "PBEsol", "program": "VASP 6.6.1", "in_general": "The crystal is relaxed with density functional theory in VASP, a plane-wave PAW code, using PBEsol, a GGA functional, with spin. DFT starts from a learned potential's guess (PET-MAD or PET-OMat) where that lies near the starting structure, and from the starting structure too where the guess goes far. A few collinear magnetic orders are tried wherever a moment survives, and the relaxation keeps the starting symmetry unless such an order lowers it. All this is at 0 K, for perfectly ordered crystals, without zero-point energy, spin–orbit coupling, a Hubbard U or long-range dispersion forces. VASP gives the energies, forces and stresses, and our own optimiser moves the atoms and the cell, with the stress corrected for the finite cutoff."}, "structure": {"cell": {"a": 4.377}, "sites": [["Ta", "4a", 0, 0, 0], ["N", "4b", 0.5, 0.5, 0.5]], "relaxed_in": "PBEsol", "starting_structure": "a calculated one from the Materials Project", "before_relaxation": {"space_group": "Fm-3m", "cell": {"a": 4.423}, "sites": [["Ta", "4a", 0, 0, 0], ["N", "4b", 0.5, 0.5, 0.5]]}}, "values": {"volume_Å3_per_atom": 10.48, "density_g_per_cm3": 15.45, "formation_energy_eV_per_atom": -1.053, "band_gap_eV": 0.0, "magnetic_order": "none"}, "notes_on_the_results": {"notes": ["Relaxed TaN: space group Fm-3m, 2 atoms in the primitive cell, 10.48 Å³ per atom, 15.45 g/cm³", "Neighbours: Ta has 6 N at 2.19 Å and 12 Ta at 3.09 Å [TaN₆ octahedron]. N has 6 Ta at 2.19 Å.", "Formation energy: −1.053 eV per atom, from bcc Ta (space group Im-3m) and N₂ molecules.", "Magnetism: no moments. No lower state came from starting with parallel spins.", "Band gap (PBEsol): none, so it is a metal. The density of states at the Fermi level, averaged over about 0.1 eV, is 0.36 per eV per atom."]}, "run_times": {"this_calculation": ["VASP, PBEsol single point, 3 runs (2 atoms, light settings): from 6 s (12×12×12 k-mesh) to 25 s (6×6×6 k-mesh, spin-polarised) on 16 vCPUs, summing to 40 s.", "The learned potential PET-OMat, finite-difference Hessian to precondition DFT's relaxation, 2 runs (2 atoms): 6 to 7 s each on 4 vCPUs (AMD EPYC).", "VASP, PBEsol relaxation, 2 runs (2 atoms, 3 steps): 16 s (13×13×13 k-mesh) and 28 s (17×17×17 k-mesh) on 16 vCPUs.", "VASP, PBEsol single point with band energies (2 atoms, 13×13×13 k-mesh, bands at 177 k-points): 14 s on 16 vCPUs (AMD EPYC).", "Together these used 27 vCPU-minutes."]}}